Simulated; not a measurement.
{"material": "amorphous Ti₆₈Zn₁₈Ta₈Al₆ oxide", "family": "optical oxide films and glasses", "design": {"base": "Ti", "second": "Ta", "second_percent": 8, "third": "Al", "third_percent": 6, "fourth": "Zn", "fourth_percent": 18}, "nominal_atomic_percent": {"Al": 2.12, "O": 64.66, "Ta": 2.83, "Ti": 24.03, "Zn": 6.36}, "method": "One cell of this glass, which learned potentials quenched from the melt and DFT then relaxed. One cell's values scatter about the glass's. Springs kept the hot anions from pairing. So fast a quench leaves more disorder than a real glass has, and the composition may really crystallise or unmix. VASP then calculated the cells in r²SCAN+rVV10 at one k-point, without spin. A cell counts as relaxed if no force is over 0.15 eV/Å. A learned potential proposes how the ions follow a strain or a field, and directions in which it slides are pinned. That can leave one cell's modulus a fifth too high. The moduli are Voigt's averages, an upper bound. Neighbours are counted within 1.32 times the cation's usual distance to its three nearest anions, and their means are over the cations. The mean bond length averages each kind of bond's median. The formation energy is from the elements' crystals and molecules, whose runs had their own cutoff and k-meshes, with no correction. The electrons' responses are plain r²SCAN's. The spectrum is of independent electrons on a finer mesh, with the empty bands raised by HSE06's shift. Tauc's line is fitted where α is 30,000 to 200,000 per cm, and no gap is given where it ends well below the cells' lowest transitions. The index is at 633 nm, from ε∞ in a finite field, with that spectrum's dispersion.", "check_against_measurements": {"summary": "Against measurements on dense films and bulk glasses of oxides and oxynitrides, this method's mean error, and its root-mean-square error in a change, were: density 1% low and 5% (45 cases); Young's modulus 18% low and 21% (29 cases); index 1% high and 3% (34 cases); dielectric constant κ 3% low and 37% (76 cases); Tauc gap 13% low and 23% (31 cases, and 1 with no value). Over amorphous materials of all sorts, they were 1% high and 2% for 50 bond lengths, and 1% high and 13% for 53 coordination numbers. No formation energy or thermal conductivity was compared.", "properties": {"density": {"bar": "met", "least_change_taken_as_resolved": "12%"}, "Young's modulus": {"bar": "missed, with an error in a change of 21% (23% among films), against a bar of 11% and 64% for predicting no change", "least_change_taken_as_resolved": "26%"}, "refractive index": {"bar": "missed, with an error in a change of 4.1% among films, against a bar of 3.5% and 19% for predicting no change", "least_change_taken_as_resolved": "7%"}, "dielectric constant κ": {"bar": "missed, with an error in a change of 37% (45% among films), against a bar of 15% and 90% for predicting no change", "least_change_taken_as_resolved": "57%"}, "Tauc gap": {"bar": "missed, with an error in a change of 23%, against a bar of 9% and 39% for predicting no change", "least_change_taken_as_resolved": "26%"}, "mean bond length": {"bar": "missed, with an error in a change of 2.7% among films, against a bar of 2% and 22% for predicting no change", "least_change_taken_as_resolved": "4%"}, "mean coordination number": {"bar": "missed, with an error in a change of 13% (15% among films), against a bar of 10% and 69% for predicting no change", "least_change_taken_as_resolved": "17%"}}}, "atoms_in_the_cell": {"Al": 3, "O": 64, "Ta": 3, "Ti": 23, "Zn": 6}, "density_g_per_cm3": 4.702, "youngs_modulus_gpa": 135.048, "mean_coordination": 5.686, "mean_bond_length_angstrom": 1.964, "formation_energy_ev_per_atom": -3.057, "bulk_modulus_gpa": 121.533, "shear_modulus_gpa": 51.357, "failures": [], "structure_from_the_learned_potential": {"cubic_cell_side_angstrom": 10.41, "positions_angstrom": {"Al": [[9.932, 5.192, 0.088], [7.304, 1.622, 7.571], [7.822, 8.881, 7.227]], "O": [[8.939, 3.801, 10.059], [0.084, 7.35, 5.375], [8.11, 9.803, 3.795], [0.552, 1.536, 2.878], [6.431, 4.879, 1.28], [4.083, 0.691, 1.495], [0.093, 9.202, 2.729], [5.316, 7.316, 4.85], [7.961, 8.212, 5.555], [1.081, 4.655, 0.769], [1.299, 8.871, 8.953], [8.527, 5.42, 6.888], [6.333, 7.182, 2.362], [3.364, 5.642, 0.291], [4.751, 9.656, 9.877], [8.545, 0.964, 1.564], [9.377, 9.367, 0.102], [1.551, 6.75, 3.114], [7.119, 9.371, 8.885], [3.104, 0.276, 8.429], [8.891, 2.355, 4.511], [7.942, 1.497, 9.319], [5.717, 7.11, 10.128], [9.377, 8.15, 7.845], [6.758, 5.033, 4.052], [1.264, 5.861, 6.93], [1.035, 7.389, 0.609], [3.789, 7.412, 8.323], [8.556, 7.247, 3.391], [3.165, 1.678, 3.614], [2.827, 7.541, 5.526], [8.845, 6.324, 0.866], [6.304, 1.993, 3.103], [2.785, 2.0, 9.957], [3.086, 4.998, 5.405], [4.985, 9.462, 6.635], [5.412, 1.569, 8.26], [3.768, 2.452, 6.388], [0.954, 3.644, 8.853], [6.62, 9.874, 1.216], [4.571, 3.586, 3.951], [6.632, 7.393, 7.6], [10.376, 4.762, 4.993], [9.135, 4.329, 2.628], [1.779, 4.231, 3.45], [8.897, 2.591, 7.304], [5.511, 2.34, 0.446], [6.405, 4.272, 8.614], [2.655, 9.373, 3.53], [0.124, 10.129, 5.122], [7.905, 0.192, 6.765], [3.503, 7.984, 1.35], [6.464, 2.663, 6.336], [5.399, 5.057, 6.413], [10.224, 6.178, 9.038], [2.864, 0.009, 5.695], [0.398, 0.936, 8.035], [3.621, 4.261, 8.437], [1.594, 10.032, 0.875], [3.333, 3.566, 1.453], [5.576, 9.541, 3.624], [1.278, 2.217, 5.188], [4.086, 5.807, 2.819], [0.188, 1.443, 0.007]], "Ta": [[9.856, 2.49, 8.909], [2.545, 3.895, 9.958], [4.497, 2.355, 2.334]], "Ti": [[9.573, 8.569, 4.362], [1.461, 0.281, 9.336], [1.809, 8.507, 2.03], [2.344, 5.39, 2.111], [9.998, 6.503, 7.093], [1.386, 5.887, 4.902], [3.885, 8.782, 5.034], [7.19, 0.421, 2.707], [7.817, 10.281, 10.278], [4.436, 1.044, 9.989], [10.278, 7.987, 9.654], [4.047, 0.567, 6.96], [6.779, 8.14, 4.021], [10.372, 0.408, 1.606], [6.864, 5.611, 7.437], [7.973, 5.817, 2.337], [10.183, 3.372, 3.775], [1.59, 0.487, 4.292], [5.084, 3.394, 7.396], [2.848, 3.133, 4.848], [5.042, 5.4, 4.429], [5.345, 8.252, 8.803], [5.205, 6.213, 1.221]], "Zn": [[7.002, 3.511, 10.361], [9.481, 1.115, 5.974], [3.201, 6.037, 7.156], [2.764, 7.479, 9.937], [4.791, 9.289, 1.776], [7.13, 3.168, 4.577]]}}, "structure_relaxed_by_dft": {"cubic_cell_side_angstrom": 10.352, "positions_angstrom": {"Al": [[9.819, 4.973, 0.477], [7.206, 1.607, 7.509], [7.779, 8.838, 7.194]], "O": [[8.925, 3.687, 10.033], [0.028, 7.283, 5.455], [8.203, 9.744, 3.64], [0.634, 1.561, 2.777], [6.447, 4.894, 1.219], [4.006, 0.694, 1.52], [0.331, 9.304, 2.853], [5.264, 7.348, 4.714], [7.973, 8.241, 5.479], [1.162, 4.566, 0.786], [1.139, 8.481, 8.94], [8.277, 5.439, 7.147], [6.344, 7.256, 2.174], [3.387, 5.659, 0.261], [4.695, 9.528, 9.802], [8.548, 1.044, 1.507], [9.373, 9.328, 0.137], [1.658, 6.747, 3.183], [7.07, 9.295, 8.854], [2.865, 0.186, 8.424], [8.845, 2.379, 4.349], [7.875, 1.484, 9.233], [5.834, 6.731, 9.627], [9.185, 7.942, 7.97], [6.769, 5.084, 3.952], [1.193, 5.673, 6.866], [1.021, 7.25, 0.784], [3.693, 7.409, 8.242], [8.567, 7.24, 3.32], [3.138, 1.68, 3.649], [2.737, 7.526, 5.588], [8.789, 6.447, 0.711], [6.312, 2.047, 3.135], [3.028, 2.114, 9.825], [3.107, 5.026, 5.358], [4.826, 9.422, 6.707], [5.335, 1.501, 8.209], [3.635, 2.461, 6.436], [1.026, 3.517, 8.726], [6.577, 9.931, 1.192], [4.56, 3.585, 3.991], [6.471, 7.519, 7.308], [10.158, 4.787, 4.878], [9.261, 4.482, 2.292], [1.765, 4.255, 3.464], [8.812, 2.625, 7.219], [5.564, 2.261, 0.568], [6.274, 4.068, 8.653], [2.8, 9.313, 3.495], [0.15, 10.091, 5.17], [7.835, 0.191, 6.698], [3.571, 7.914, 1.309], [6.363, 2.626, 6.258], [5.454, 5.114, 6.484], [10.22, 5.935, 9.095], [2.784, 0.053, 5.636], [0.141, 0.742, 7.947], [3.583, 4.381, 8.32], [1.611, 9.878, 0.787], [3.384, 3.594, 1.474], [5.688, 9.609, 3.609], [1.151, 2.284, 5.09], [4.187, 5.771, 2.737], [0.284, 1.387, 10.287]], "Ta": [[9.83, 2.456, 8.796], [2.578, 3.908, 9.858], [4.496, 2.361, 2.378]], "Ti": [[9.597, 8.579, 4.435], [1.222, 10.278, 9.187], [1.875, 8.437, 1.996], [2.422, 5.399, 2.096], [9.869, 6.348, 7.209], [1.342, 5.866, 4.907], [3.822, 8.733, 5.092], [7.218, 0.503, 2.692], [7.796, 10.233, 10.202], [4.476, 1.012, 10.015], [9.986, 7.62, 9.832], [3.854, 0.6, 7.005], [6.804, 8.162, 3.95], [10.339, 0.437, 1.525], [6.653, 5.753, 7.803], [7.919, 5.889, 2.3], [10.183, 3.402, 3.72], [1.578, 0.406, 4.121], [5.072, 3.422, 7.355], [2.789, 3.114, 4.873], [5.024, 5.406, 4.407], [5.237, 8.278, 8.571], [5.253, 6.221, 1.014]], "Zn": [[7.027, 3.375, 10.35], [9.456, 1.176, 5.947], [3.115, 5.978, 7.14], [2.665, 7.454, 9.849], [4.782, 9.267, 1.849], [7.115, 3.239, 4.598]]}}, "run_times": ["melt and quench on the learned potential PET-MAD-S 1.6 (with VASP's single points, to correct its pressure), 6 runs (97 to 102 atoms): 3,741 to 7,690 s each on 4 vCPUs (AMD EPYC, Intel Xeon).", "r²SCAN+rVV10 relaxation in VASP, 6 runs (97 to 102 atoms): 758 to 8,422 s each on 16 vCPUs (AMD EPYC, Intel Xeon).", "r²SCAN response to a field in VASP, 4 runs (99 to 102 atoms): 1,985 to 2,525 s each on 16 vCPUs (AMD EPYC).", "r²SCAN+rVV10 force constants in VASP, 4 runs (99 to 102 atoms): 1,220 to 1,555 s each on 16 vCPUs (AMD EPYC, Intel Xeon).", "r²SCAN+rVV10 elastic constants in VASP, 6 runs (97 to 102 atoms): 2,655 to 5,785 s each on 16 vCPUs (AMD EPYC).", "HSE06 levels in VASP, 4 runs (99 to 102 atoms): 315 to 459 s each on 16 vCPUs (AMD EPYC).", "r²SCAN optical spectrum in VASP, 4 runs (99 to 102 atoms): 582 to 1,500 s each on 16 vCPUs (AMD EPYC, Intel Xeon)."]}